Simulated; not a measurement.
{"formula": "RbNaPtF6", "space_group": "P312", "property": "refractive index and optical absorption", "method": {"name": "r²SCAN with spin–orbit coupling, by independent particles, with the shift that would give HSE06's gap without the coupling, and without excitons, local fields or phonons", "program": "dft", "known_error": "In our tests it missed 15 measured gaps of compounds of Tl, Pb or Bi by 0.4 eV on average, mostly too low, and eight refractive indices were 4% too high."}, "notes": ["Each transition is smeared by 0.1 eV, which limits how well an onset is placed.", "If this gap lies between the filled and the empty d levels of Pt, excitations within that shell can absorb light far below it.", "The onsets share the error of HSE06's gap. We have no test on such crystals, and in our tests on nine compounds of Pd, Pt or Ir without moments, none an oxide, fluoride or chloride, HSE06 missed the measured gap by 0.3 eV on average, either way.", "The remaining notes are on the crystal's structure and ground state.", "In our tests on compounds of Rh, Ir, Pd, Pt or Au with oxygen or a halogen, the gap in r²SCAN was typically 30 to 50% narrower than HSE06's, which may itself be too wide.", "With spin–orbit coupling a gap in r²SCAN is usually too narrow, so it needn't be nearer the real one than the gap without."], "values": {"refractive_index_at_long_wavelengths": 1.47, "electronic_permittivity": 2.15, "refractive_index_at_589_nm": 1.48, "refractive_index_at_589_nm_by_polarisation": {"across c": 1.48, "along c": 1.47}, "birefringence_at_long_wavelengths": 0.009, "birefringence_at_589_nm": 0.01, "abbe_number": 54, "onset_of_direct_absorption_at_1_per_μm_eV": 5.53, "onset_above_band_gap_eV": 0.72, "onset_of_direct_absorption_at_10_per_μm_eV": 7.73, "direct_absorption_at_589_nm_per_μm": 0, "efficiency_of_an_ideal_solar_cell_0.5_μm_thick_by_direct_absorption_percent": 0.0}, "structure": {"cell": {"a": 5.686, "c": 5.915}, "sites": [["Rb", "1a", 0, 0, 0], ["Na", "1d", "1/3", "2/3", 0.5], ["Pt", "1f", "2/3", "1/3", 0.5], ["F", "6l", 0.3888, 0.0464, 0.686]], "relaxed_in": "r²SCAN", "starting_structure": "a calculated one from the Alexandria database"}, "ground_state": {"method": "r²SCAN", "program": "dft", "energy_above_hull_meV_per_atom": 26, "magnetic_order": "none"}, "notes_on_the_results": {"notes": ["Every transition is moved up by 1.70 eV, which without the coupling would make the least direct gap 5.11 eV, as in HSE06. The coupling narrows r²SCAN's least direct gap by 0.30 eV, to 3.11 eV, which the shift makes 4.81 eV. It narrows r²SCAN's band gap by 0.30 eV, and the same change turns the 5.11 eV in HSE06 into 4.80 eV.", "Direct absorption that is under 1 per μm, but can still matter in a thick piece, begins at the least direct gap of 4.81 eV.", "Up to 12 eV, the mean ε₂, smoothed by 0.1 eV, has peaks of 4.0 at 8.0 eV and 8.4 at 9.0 eV.", "Without the coupling, by the same functional and shift, absorption would reach 1 per μm at 5.14 eV, which is 0.03 eV above its band gap of 5.11 eV; the index at 589 nm would be 1.48; the Abbe number would be 52.5; a film's efficiency would be 0.0%."]}, "run_times": {"this_property": ["HSE06 single point with band energies (9 atoms, 4×4×4 k-mesh, bands at 1 k-point): 15 s on 16 vCPUs (AMD EPYC).", "r²SCAN+SOC single point with band energies (9 atoms, 4×4×4 k-mesh, with a search for the band edges over many further k-points): 7 s on 16 vCPUs (AMD EPYC).", "r²SCAN+SOC single point with independent-particle optics (9 atoms, 81 k-points, 10,125-point k-mesh for the optics, 156 bands): 6.5 min on 16 vCPUs (AMD EPYC).", "r²SCAN single point with independent-particle optics (9 atoms, 81 k-points, 10,125-point k-mesh for the optics, 78 bands): 87 s on 16 vCPUs (AMD EPYC).", "r²SCAN single point with independent-particle optics (9 atoms, 5×5×5 k-mesh, 78 bands, k·p interpolation between the k-points): 24 s on 4 vCPUs (AMD EPYC).", "Together these used 2.2 vCPU-hours."]}}